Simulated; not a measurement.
{"formula": "Rb6H2ICl3", "space_group": "C2/m", "property": "relaxed structure and formation energy", "method": {"name": "r²SCAN+rVV10", "program": "dft"}, "notes": ["A learned potential took the relaxation's first steps, and DFT finished it. No distortion of lower symmetry was looked for, except any that an order of spins or orbitals brings, so the crystal may be unstable against one.", "The values with spin–orbit coupling rest on a further run, with no atom moved. All the others leave it out.", "The hull is built from a list of measured and predicted phases of these elements, in the same method. Most of those were relaxed by a learned potential and then loosely by DFT, which in a few left the potential's cell as it was.", "A label such as Rb1 counts that element's sites, in the structure's order.", "The formation energy is relative to bcc Rb, H₂ molecules, solid I₂ and Cl₂ molecules.", "Our list of phases has no other structure of this formula, so none was compared.", "The gap in r²SCAN+rVV10 is typically 20 to 30% too narrow, by our tests."], "values": {"formation_energy_eV_per_atom": -1.474, "energy_above_hull_meV_per_atom": 45, "cohesive_energy_eV_per_atom": 2.73, "band_gap_eV": 3.76, "gap_is_direct": false, "least_direct_gap_eV": 3.84, "density_g_per_cm3": 2.91, "volume_Å3_per_atom": 35.54, "magnetic_order": "none", "formation_energy_with_spin_orbit_eV_per_atom": -1.472, "band_gap_with_spin_orbit_eV": 3.76, "least_direct_gap_with_spin_orbit_eV": 3.83, "dimensions_of_bonding": 3, "is_polar": false, "nearest_neighbours_Å": {"Rb–H": 3.06, "Rb–Cl": 3.15, "Rb–I": 3.46}, "neighbours": {"Rb1": "3 H (1 at 3.06 and 2 at 3.18 Å) and 3 Cl (2 at 3.35 and 1 at 3.36 Å) [RbH₃Cl₃ octahedron, uneven bonds, angles 86 to 94°]", "Rb2": "3 Cl (1 at 3.18 and 2 at 3.40 Å), 2 H at 3.27 Å and 1 I at 3.46 Å [RbCl₃H₂I octahedron, uneven bonds, angles 84 to 94°]", "Rb3": "3 Cl (2 at 3.15 and 1 at 3.35 Å), 1 H at 3.21 Å and 2 I at 3.46 Å [RbCl₃HI₂ octahedron, uneven bonds, angles 85 to 95°]", "H": "6 Rb at 3.06 to 3.27 Å", "I": "6 Rb at 3.46 Å", "Cl1": "6 Rb (4 at 3.15 and 2 at 3.36 Å)", "Cl2": "6 Rb (1 at 3.18, 3 at 3.35 and 2 at 3.40 Å)"}, "lowest_mixture_of_other_formulas": [{"formula": "RbCl", "space_group": "Pm-3m", "share_of_atoms": 0.5, "formation_energy_eV_per_atom": -2.282, "structure_is_from": "the Materials Project"}, {"formula": "RbH", "space_group": "Fm-3m", "share_of_atoms": 0.333, "formation_energy_eV_per_atom": -0.279, "structure_is_from": "the Materials Project"}, {"formula": "RbI", "space_group": "Fm-3m", "share_of_atoms": 0.167, "formation_energy_eV_per_atom": -1.71, "structure_is_from": "the Materials Project"}], "energy_above_that_mixture_meV_per_atom": 45}, "structure": {"cell": {"a": 20.168, "b": 4.656, "c": 9.337, "beta": 103.39}, "sites": [["Rb", "4i", 0.1712, 0, 0.5752], ["Rb", "4i", 0.1763, 0, 0.099], ["Rb", "4i", 0.491, 0, 0.7221], ["H", "4i", 0.3273, 0, 0.6566], ["I", "2a", 0, 0, 0], ["Cl", "2c", 0, 0, 0.5], ["Cl", "4i", 0.3385, 0, 0.172]], "relaxed_in": "r²SCAN+rVV10", "before_relaxation": {"source": "a calculated one from the Alexandria database", "space_group": "C2/m", "cell": {"a": 20.635, "b": 4.736, "c": 9.55, "beta": 103.33}, "sites": [["Rb", "4i", 0.1727, 0, 0.5742], ["Rb", "4i", 0.1753, 0, 0.099], ["Rb", "4i", 0.4944, 0, 0.7242], ["H", "4i", 0.3266, 0, 0.6545], ["I", "2a", 0, 0, 0], ["Cl", "2c", 0, 0, 0.5], ["Cl", "4i", 0.3355, 0, 0.1721]]}}, "notes_on_the_results": {"notes": ["The RbCl in the mixture lies 5 meV per atom below its usual form, which is in space group Fm-3m (COD 9009736).", "No moments survive from a start with parallel spins.", "The band gap is indirect, from a point near k = (0, 0.42, 0.5) to the zone-boundary point k = (1, 0, −0.5). The least direct gap lies at the zone-boundary point k = (1, 0, −0.5). Here k is in the reciprocal axes of the conventional cell."], "on_the_method": {"known_error": "On compounds with a large volume per atom in our tests, it missed measured formation enthalpies by 0.06 eV per atom and volumes by 1.7% on average. Its competing phases and elements may have used any of our builds. Put on one zero, their energies agreed within 0.13 meV per atom in nine of ten, but about one magnetic run in fifty ended in another state."}}, "run_times": {"relaxation_and_ground_state": ["The learned potential PET-MAD, first guess at the structure, which DFT may not use (12 atoms): 13 s on 4 vCPUs (AMD EPYC).", "r²SCAN+rVV10 single point, 2 runs (12 atoms): 11 s (15 k-points) and 20 s (24 k-points, spin-polarised) on 4 vCPUs (Intel Xeon).", "r²SCAN+rVV10 relaxation, 2 runs (12 atoms): 8 s (96 k-points, 2 steps) and 10 s (24 k-points, 6 steps) on 16 vCPUs (Intel Xeon).", "r²SCAN+rVV10 single point with band energies, 2 runs (12 atoms, 24 k-points): 11 s (bands at 32 k-points) and 13 s (bands at 76 k-points) on 16 vCPUs (Intel Xeon).", "r²SCAN+rVV10+SOC single point with band energies (12 atoms, 15 k-points, bands at 13 k-points): 6 s on 16 vCPUs (AMD EPYC).", "Together these used 16 vCPU-minutes."]}}